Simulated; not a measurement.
{"formula": "Cs2ReI2Br4", "space_group": "I4/mmm", "property": "effective masses", "method": {"name": "r²SCAN+rVV10 without spin–orbit coupling or phonons, as the bare bands' conductivity masses, averaged over each edge's carriers at 300 K", "program": "The DFT code and BoltzTraP2 26.3.1"}, "notes": ["A carrier's mass is the harmonic mean over directions.", "The distance to the next band is the least at one k-point, among the states within 0.1 eV of the edge.", "Spin–orbit coupling on its heavy atoms can change the masses markedly.", "Spin–orbit coupling splits a degenerate valence top, and can make the holes' density-of-states mass lighter.", "The moments are held in their order, which a real crystal may have lost at 300 K. Another order, even of nearly the same energy, can halve or double a heavy mass.", "The remaining notes are on the crystal's structure and ground state.", "Without a U, the gap in r²SCAN+rVV10 of a compound with moments on an open d shell can be several times too narrow.", "With spin–orbit coupling a gap in r²SCAN+rVV10 is usually too narrow, so it needn't be nearer the real one than the gap without.", "The magnetic orders were compared without spin–orbit coupling, which is strong on Re, and can change which is lowest.", "r²SCAN+rVV10 can choose the wrong magnetic order, or give one to a crystal that really has none."], "caution": "Some of these results are doubtful; see the notes after them.", "structure": {"cell": {"a": 7.832, "c": 10.594}, "sites": [["Cs", "4d", 0, 0.5, 0.25], ["Re", "2a", 0, 0, 0], ["I", "4e", 0, 0, 0.2579], ["Br", "8h", 0.228, 0.228, 0]], "relaxed_in": "r²SCAN+rVV10", "starting_structure": "a calculated one, made by putting other elements into a structure from the Materials Project or the Crystallography Open Database and relaxing it with the learned potential PET-OMat"}, "values": {"electron_mass_mₑ": 4.4, "electron_masses_by_direction_mₑ": {"in the ab plane": 3.4, "along c": 11}, "electron_density_of_states_mass_mₑ": 5.8, "effective_density_of_conduction_states_at_300_K_per_cm3": 3.5e+20, "distance_to_the_next_conduction_band_of_its_spin_eV": 0.0, "hole_mass_mₑ": 2.5, "hole_masses_by_direction_mₑ": {"in the ab plane": 2.7, "along c": 2.2}, "hole_density_of_states_mass_mₑ": 3.9, "effective_density_of_valence_states_at_300_K_per_cm3": 2e+20, "distance_to_the_next_valence_band_of_its_spin_eV": 0.0}, "ground_state": {"method": "r²SCAN+rVV10", "program": "dft", "energy_above_hull_meV_per_atom": 8, "magnetic_order": "antiferromagnetic"}, "notes_on_the_results": {"notes": ["Two bands of one spin meet at the valence top, to within 5 meV.", "The magnetic cell is twice as large as the crystal's primitive cell. That folds the bands, so the next band can be the same one, brought from another wavevector."], "on_the_method": {"known_error": "We have no test on magnets or on bands as narrow as its electrons', whose masses depend strongly on the functional, and whose real carriers often hop as small polarons."}}, "run_times": {"this_property": ["r²SCAN+rVV10 single point with band energies, 7 runs (18 atoms, 64 k-points, spin-polarised): from 11 s (bands at 18 k-points) to 2.6 min (bands at 320 k-points) on 16 vCPUs, summing to 8.0 min.", "BoltzTraP2, band interpolation and Boltzmann transport (18 atoms, 18 bands, 360 irreducible k-points): 10 s on 4 vCPUs (Intel Xeon).", "Together these used 2.1 vCPU-hours."]}}